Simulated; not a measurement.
{"formula": "Y4Co3Ge8", "space_group": "Pmm2", "property": "Bader charges", "method": {"name": "r²SCAN, with Bader's analysis of the density", "program": "our DFT code", "known_error": "In our tests on over 100 crystals, our DFT code's and VASP's mean charges of an element differed by 0.01 e in the median, and by about 0.3 e at most, in perchlorates, where our DFT code's match a calculation with all the electrons."}, "notes": ["Sites are numbered by element in the order of the structure's list, and are given only where an element's atoms differ by 0.05 e or more.", "A Bader charge is not an oxidation state: in a salt it's usually smaller, and in an alloy it also counts how the atoms share the space.", "Our own script averages the atoms' charges, and gives any maximum of the density on a bond between two like atoms of a non-metal or metalloid to those atoms.", "Electrons between the atoms, as in an electride, count as an atom's unless the density has a maximum there.", "The remaining notes are on the crystal's structure and ground state.", "r²SCAN puts the magnetic metals Cr, Fe and Co too low in energy beside many of their compounds, so one that has been made can seem unstable, most of all where that element is among its competing phases."], "values": {"mean_charges_e": {"Y": 1.69, "Co": -0.57, "Ge": -0.63}, "charges_of_unlike_sites_e": {"Y1": 1.63, "Y2": 1.71, "Y3": 1.72, "Y4": 1.69, "Ge1": -0.87, "Ge2": -0.29, "Ge3": -0.49, "Ge4": -0.9, "Ge5": -0.46, "Ge6": -0.88, "Ge7": -0.3, "Ge8": -0.87}, "mean_basin_volumes_Å3": {"Y": 15.5, "Co": 14.2, "Ge": 21.1}}, "structure": {"cell": {"a": 4.085, "b": 4.137, "c": 16.211}, "sites": [["Y", "1a", 0, 0, 0], ["Y", "1b", 0, 0.5, 0.4975], ["Y", "1c", 0.5, 0, 0.7842], ["Y", "1d", 0.5, 0.5, 0.2816], ["Co", "1a", 0, 0, 0.1996], ["Co", "1b", 0, 0.5, 0.7112], ["Co", "1c", 0.5, 0, 0.5704], ["Ge", "1a", 0, 0, 0.3393], ["Ge", "1a", 0, 0, 0.6413], ["Ge", "1b", 0, 0.5, 0.1335], ["Ge", "1b", 0, 0.5, 0.8501], ["Ge", "1c", 0.5, 0, 0.1344], ["Ge", "1c", 0.5, 0, 0.4319], ["Ge", "1d", 0.5, 0.5, 0.6408], ["Ge", "1d", 0.5, 0.5, 0.9485]], "relaxed_in": "r²SCAN", "starting_structure": "a guess, made by putting other elements into another crystal's structure, and relaxing or resizing it with learned potentials"}, "ground_state": {"method": "r²SCAN", "program": "our DFT code", "energy_above_hull_meV_per_atom": 12, "magnetic_order": "none"}, "run_times": {"this_property": ["Our DFT code, r²SCAN single point with Bader charges (15 atoms, 324 k-points): 41 s on 16 vCPUs (AMD EPYC)."]}}